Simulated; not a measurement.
{"formula": "Mn2AlCr3S8", "space_group": "R-3m", "property": "band gap and magnetic moments under pressure", "method": {"name": "r²SCAN, from cells of slightly less and more volume with the shape and atoms relaxed, at 0 K", "program": "dft", "known_error": "In our tests of r²SCAN on nine mostly stiff crystals without moments, the gap's dE/d ln V was on average 1.0 eV from the measured one and its dE/dP 7 meV per GPa, though a soft crystal's error per GPa can be many times that, and those tests say nothing of a magnet's slopes."}, "notes": ["The remaining notes are on the crystal's structure and ground state.", "r²SCAN can choose the wrong magnetic order, or give one to a crystal that really has none."], "caution": "The crystal's structure or ground state is in some doubt; see the notes after the results.", "structure": {"cell": {"a": 7.162, "c": 17.458}, "sites": [["Mn", "6c", 0, 0, 0.3757], ["Al", "3a", 0, 0, 0], ["Cr", "9d", 0.5, 0, 0.5], ["S", "6c", 0, 0, 0.2383], ["S", "18h", 0.1518, 0.8482, 0.0864]], "relaxed_in": "r²SCAN", "starting_structure": "a calculated one, made by putting other elements into a structure from the Materials Project or the Crystallography Open Database and relaxing it with the learned potential PET-OMat"}, "values": {"gap_slope_with_pressure_meV_per_GPa": -11.3, "gap_slope_with_log_volume_eV": 1.0, "least_direct_gap_slope_with_log_volume_eV": 3.3, "log_moment_slope_with_log_volume": 0.29, "hydrostatic_bulk_modulus_GPa": 89.0}, "ground_state": {"method": "r²SCAN", "program": "dft", "energy_above_hull_meV_per_atom": 0, "band_gap_eV": 1.46, "magnetic_order": "antiferromagnetic"}, "notes_on_the_results": {"notes": ["With 2% less and more volume (steps of 0.02 in ln V), and the shape and atoms relaxed, in the same magnetic order, the pressure changes by +1.85 and −1.71 GPa, which is a bulk modulus of 89.0 GPa. Each 1% of volume changes a by 0.33% and c by 0.34%.", "The r²SCAN gap changes by −22 meV when squeezed and by +18 meV when stretched, so dE/d ln V is 1.00 eV and dE/dP is −11.3 meV per GPa.", "The least direct gap changes by −69 meV when squeezed and by +64 meV when stretched, so its dE/d ln V is 3.30 eV and its dE/dP is −37.1 meV per GPa.", "The integral of the spin density's size, which is 1.41 μB per atom, changes by −0.58% when squeezed and by +0.58% when stretched, so d ln m/d ln V is 0.29.", "The remaining notes are on the crystal's structure and ground state.", "Without a U, the gap in r²SCAN of a compound with moments on an open d shell can be several times too narrow."]}, "run_times": {"this_property": ["r²SCAN relaxation in a fixed cell, 5 runs (28 atoms, 108 k-points, spin-polarised): from 19 s (1 step) to 36 s (4 steps) on 16 vCPUs (AMD EPYC), summing to 2.2 min.", "r²SCAN single point with band energies, 3 runs (28 atoms, 108 k-points, bands at 8 k-points, spin-polarised): 16 to 38 s each on 16 vCPUs (AMD EPYC), summing to 76 s.", "Together these used 56 vCPU-minutes."]}}